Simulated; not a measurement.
{"material": "amorphous Ge₂₈Se₅₅Te₁₇", "family": "selector and phase-change alloys", "design": {"base": "Se", "second": "Te", "second_percent": 17, "third": "Ge", "third_percent": 28, "fourth": null, "fourth_percent": 0}, "nominal_atomic_percent": {"Ge": 28.0, "Se": 55.0, "Te": 17.0}, "method": "One cell of this glass, which learned potentials quenched from the melt and DFT then relaxed. One cell's values scatter about the glass's. The melts were cooled under a load, which was chosen to bring six trial glasses near their measured densities. So fast a quench leaves more disorder than a real glass has, and the composition may really crystallise or unmix. VASP then calculated the cells in r²SCAN+rVV10 at one k-point, without spin. A learned potential proposes how the ions follow a strain or a field, and directions in which it slides are pinned. That can leave one cell's modulus a fifth too high. The moduli are Voigt's averages, an upper bound. Neighbours are counted within 0.4 Å of the sum of their covalent radii but not across four-membered rings, and their means are over the atoms. The mean bond length averages each kind of bond's median. The formation energy is from the elements' crystals and molecules, with no correction. The electrons' responses are plain r²SCAN's. The spectrum is of independent electrons on a finer mesh, with the empty bands raised by HSE06's shift. Tauc's line is fitted where α is 100,000 to 400,000 per cm. The index is at 1550 nm, from that spectrum alone. The index leaves out the defects' absorption, below the Tauc gap or under 0.25 eV in r²SCAN. A nearly gapless cell's index can be a fifth from the others'.", "check_against_measurements": {"summary": "Against measurements on chalcogenide films and glasses, this method's mean error, and its root-mean-square error in a change, were: density 3% low and 4% (32 cases, and 1 with no value); Young's modulus 14% low and 20% (32 cases); index 7% high and 11% (18 cases); dielectric constant κ 4% high and 24% (8 cases, and 2 with no value); Tauc gap 22% low and 29% (27 cases). Over amorphous materials of all sorts, they were 1% high and 2% for 50 bond lengths, and 1% high and 13% for 53 coordination numbers. Between like materials the Tauc gap did no better than predicting no change. There were too few cases to judge dielectric constant κ. No formation energy or thermal conductivity was compared.", "properties": {"density": {"bar": "met", "least_change_taken_as_resolved": "10%"}, "Young's modulus": {"bar": "missed, with an error in a change of 20%, against a bar of 13% and 44% for predicting no change", "least_change_taken_as_resolved": "22%"}, "refractive index": {"bar": "missed, with an error in a change of 11%, against a bar of 3.5% and 22% for predicting no change", "least_change_taken_as_resolved": "13%"}, "mean bond length": {"bar": "missed, with an error in a change of 2.7% among films, against a bar of 2% and 22% for predicting no change", "least_change_taken_as_resolved": "4%"}, "mean coordination number": {"bar": "missed, with an error in a change of 13% (15% among films), against a bar of 10% and 69% for predicting no change", "least_change_taken_as_resolved": "17%"}}, "failed": {"Tauc gap, between like materials": "an error in a change of 29%, against a bar of 9% and 24% for predicting no change"}}, "atoms_in_the_cell": {"Ge": 28, "Se": 55, "Te": 17}, "density_g_per_cm3": 4.501, "youngs_modulus_gpa": 15.337, "mean_coordination": 2.56, "mean_bond_length_angstrom": 2.44, "formation_energy_ev_per_atom": -0.129, "bulk_modulus_gpa": 14.138, "shear_modulus_gpa": 5.813, "failures": [], "structure_from_the_learned_potential": {"cubic_cell_side_angstrom": 14.644, "positions_angstrom": {"Ge": [[5.267, 13.407, 13.174], [8.524, 0.65, 4.879], [8.679, 3.783, 12.575], [8.97, 4.182, 5.26], [13.132, 8.066, 1.47], [1.514, 14.401, 4.486], [1.011, 3.055, 5.869], [12.477, 4.934, 6.264], [3.091, 1.328, 14.352], [11.001, 5.697, 13.607], [2.851, 12.649, 10.214], [7.865, 11.226, 0.73], [9.637, 10.438, 8.119], [13.343, 11.698, 7.72], [5.524, 2.248, 11.926], [10.834, 1.399, 10.564], [12.631, 0.192, 13.7], [2.87, 7.321, 13.366], [9.372, 14.017, 7.634], [0.079, 8.168, 7.503], [5.699, 9.057, 2.657], [1.972, 4.785, 0.257], [6.813, 6.361, 3.454], [6.604, 8.848, 8.603], [2.495, 0.409, 7.851], [4.669, 5.909, 10.141], [14.529, 5.131, 3.15], [10.837, 10.952, 0.506]], "Se": [[12.737, 6.251, 12.069], [0.646, 0.972, 9.191], [5.911, 4.182, 3.39], [9.151, 9.364, 0.029], [11.275, 6.557, 1.174], [2.903, 6.787, 1.053], [14.411, 1.309, 4.872], [7.699, 9.194, 10.673], [3.042, 10.421, 9.368], [2.145, 6.986, 7.17], [0.333, 10.285, 6.526], [11.31, 10.702, 6.536], [10.675, 14.538, 12.377], [1.994, 13.192, 6.479], [5.438, 7.875, 4.693], [12.788, 2.763, 10.643], [3.193, 1.866, 12.065], [14.595, 7.484, 3.248], [1.779, 5.336, 12.582], [8.549, 12.354, 9.075], [6.614, 0.071, 11.701], [14.076, 8.078, 13.929], [3.646, 3.267, 0.934], [9.088, 6.289, 4.166], [9.675, 2.455, 3.799], [8.796, 2.662, 10.427], [0.896, 0.598, 0.212], [8.133, 9.153, 6.82], [11.367, 0.359, 8.482], [10.126, 9.182, 10.101], [6.635, 7.341, 1.304], [5.863, 6.604, 8.211], [3.064, 2.533, 6.993], [14.354, 1.721, 13.03], [9.839, 13.376, 5.394], [14.243, 3.968, 7.55], [14.429, 4.225, 0.969], [6.331, 11.311, 13.569], [4.68, 14.437, 0.573], [5.718, 3.662, 9.992], [8.871, 6.161, 12.612], [4.272, 14.269, 9.186], [1.898, 4.577, 4.281], [3.722, 10.028, 1.806], [12.543, 4.163, 4.002], [7.091, 0.312, 3.066], [6.631, 3.326, 13.73], [7.715, 1.031, 7.103], [10.409, 4.037, 7.139], [10.61, 3.35, 13.9], [11.954, 11.146, 13.09], [0.026, 8.295, 9.889], [7.255, 10.817, 3.015], [9.513, 12.888, 1.019], [3.105, 12.621, 12.56]], "Te": [[3.131, 11.055, 4.062], [12.58, 13.704, 3.083], [5.204, 7.472, 12.171], [2.126, 5.685, 9.38], [11.98, 1.132, 1.425], [11.753, 5.048, 10.105], [6.439, 3.798, 5.832], [13.901, 12.53, 13.889], [5.306, 13.243, 4.039], [0.532, 12.594, 2.918], [12.344, 7.481, 6.588], [12.27, 10.255, 2.542], [3.728, 0.858, 3.724], [4.944, 10.639, 7.726], [0.281, 13.28, 10.075], [12.979, 10.194, 10.011], [1.435, 9.554, 13.388]]}}, "structure_relaxed_by_dft": {"cubic_cell_side_angstrom": 14.663, "positions_angstrom": {"Ge": [[5.259, 13.397, 13.22], [8.379, 0.584, 5.008], [8.7, 3.71, 12.6], [8.882, 4.129, 5.168], [13.179, 8.011, 1.414], [1.221, 14.494, 4.59], [0.899, 3.068, 6.011], [12.41, 4.996, 6.22], [3.072, 1.286, 14.399], [11.012, 5.694, 13.557], [2.844, 12.702, 10.249], [7.948, 11.197, 0.605], [9.764, 10.503, 8.197], [13.588, 11.657, 7.453], [5.523, 2.21, 11.985], [10.913, 1.381, 10.559], [12.655, 0.104, 13.708], [2.957, 7.325, 13.376], [9.379, 14.055, 7.71], [0.241, 8.054, 7.417], [5.803, 9.178, 2.622], [1.952, 4.794, 0.226], [6.745, 6.385, 3.371], [6.753, 8.848, 8.789], [2.486, 0.53, 7.948], [4.78, 5.86, 10.156], [14.475, 5.095, 3.118], [10.937, 10.87, 0.328]], "Se": [[12.676, 6.325, 11.958], [0.634, 1.049, 9.266], [5.748, 4.235, 3.415], [9.201, 9.32, 14.531], [11.31, 6.524, 1.115], [2.961, 6.749, 1.047], [14.188, 1.277, 5.259], [7.937, 9.258, 10.793], [2.975, 10.52, 9.289], [2.28, 6.787, 7.12], [0.486, 10.103, 6.283], [11.332, 10.816, 6.503], [10.783, 14.416, 12.272], [2.108, 13.319, 6.481], [5.525, 8.0, 4.662], [12.83, 2.788, 10.682], [3.186, 1.811, 12.111], [14.598, 7.444, 3.25], [1.862, 5.345, 12.559], [8.676, 12.409, 9.222], [6.637, 0.05, 11.784], [14.222, 7.91, 13.941], [3.637, 3.271, 0.902], [9.055, 6.15, 3.933], [9.5, 2.29, 3.77], [8.839, 2.586, 10.449], [0.857, 0.657, 0.329], [8.182, 9.257, 6.929], [11.384, 0.481, 8.388], [10.348, 9.211, 10.115], [6.608, 7.413, 1.228], [6.122, 6.574, 8.334], [3.026, 2.639, 7.049], [14.352, 1.722, 13.129], [9.656, 13.299, 5.456], [14.158, 4.112, 7.604], [14.4, 4.271, 0.895], [6.285, 11.28, 13.573], [4.676, 14.422, 0.612], [5.766, 3.585, 10.028], [8.864, 6.088, 12.572], [4.27, 14.325, 9.233], [1.79, 4.339, 4.202], [3.788, 10.295, 1.904], [12.474, 4.162, 3.985], [6.72, 0.229, 3.331], [6.631, 3.327, 13.765], [7.652, 1.035, 7.234], [10.304, 4.152, 7.07], [10.647, 3.345, 13.931], [12.162, 11.072, 12.996], [0.196, 8.279, 9.797], [7.358, 10.936, 2.896], [9.631, 12.842, 0.811], [3.093, 12.637, 12.609]], "Te": [[3.394, 11.298, 4.161], [12.383, 13.691, 3.173], [5.243, 7.54, 12.12], [2.251, 5.613, 9.412], [12.048, 1.089, 1.429], [11.7, 5.008, 10.061], [6.376, 3.856, 5.84], [13.992, 12.529, 13.986], [4.862, 13.865, 4.801], [0.294, 12.667, 3.052], [12.434, 7.523, 6.571], [12.292, 10.194, 2.44], [3.274, 1.105, 3.585], [5.067, 10.593, 7.87], [0.279, 13.313, 10.065], [13.22, 10.212, 9.809], [1.453, 9.504, 13.365]]}}, "run_times": ["melt and quench on a learned NEP in LAMMPS, and an anneal on PET-MAD-S 1.6, 6 runs (100 atoms): 861 to 904 s each on 4 vCPUs (AMD EPYC).", "r²SCAN+rVV10 relaxation in VASP, 6 runs (100 atoms): 657 to 1,911 s each on 16 vCPUs (AMD EPYC).", "r²SCAN response to a field in VASP, 4 runs (100 atoms): 1,183 to 3,180 s each on 16 vCPUs (AMD EPYC, Intel Xeon).", "r²SCAN+rVV10 force constants in VASP, 4 runs (100 atoms): 715 to 1,008 s each on 16 vCPUs (AMD EPYC, Intel Xeon).", "r²SCAN+rVV10 elastic constants in VASP, 6 runs (100 atoms): 695 to 1,148 s each on 16 vCPUs (AMD EPYC, Intel Xeon).", "HSE06 levels in VASP, 4 runs (100 atoms): 151 to 317 s each on 16 vCPUs (AMD EPYC, Intel Xeon).", "r²SCAN optical spectrum in VASP, 4 runs (100 atoms): 425 to 828 s each on 16 vCPUs (AMD EPYC, Intel Xeon)."]}